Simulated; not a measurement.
{"formula": "C32H28F6N8O4Zn", "space_group": "P-1", "property": "point defect", "of": {"defect": "S on F's site", "site": ["F", "2i", 0.4954, 0.999, 0.662]}, "method": {"name": "HSE06 supercell at one k-point, with the atoms held where r²SCAN+rVV10 left them after a search in PBEsol, and corrected for its size", "program": "VASP 6.6.1, with our DFT code for the band gap and the permittivities, and pydefect 0.10.1 for the correction"}, "notes": ["Only the nearest neighbours are listed, so longer bonds may be left out.", "The remaining notes are on the crystal's structure and ground state.", "The gap in r²SCAN+rVV10 is typically 20 to 30% too narrow, by our tests."], "caution": "Some of these results are doubtful; see the notes after them.", "structure": {"cell": {"a": 8.549, "b": 9.189, "c": 11.257, "alpha": 83.12, "beta": 69.02, "gamma": 68.01}, "sites": [["Zn", "1a", 0, 0, 0], ["C", "2i", 0.0108, 0.3094, 0.3957], ["C", "2i", 0.018, 0.184, 0.2063], ["C", "2i", 0.0958, 0.6302, 0.0623], ["C", "2i", 0.1036, 0.9067, 0.608], ["C", "2i", 0.1063, 0.9844, 0.703], ["C", "2i", 0.1611, 0.5715, 0.5238], ["C", "2i", 0.2204, 0.5133, 0.103], ["C", "2i", 0.2278, 0.5923, 0.3933], ["C", "2i", 0.2574, 0.4424, 0.58], ["C", "2i", 0.2694, 0.7339, 0.0894], ["C", "2i", 0.3583, 0.0917, 0.8795], ["C", "2i", 0.3898, 0.4853, 0.3182], ["C", "2i", 0.4188, 0.3354, 0.5053], ["C", "2i", 0.4676, 0.5081, 0.1774], ["C", "2i", 0.4843, 0.3565, 0.3749], ["C", "2i", 0.4674, 0.9915, 0.2329], ["O", "2i", 0.2606, 0.0107, 0.9149], ["O", "2i", 0.3383, 0.2202, 0.9177], ["N", "2i", 0.0232, 0.8004, 0.6673], ["N", "2i", 0.0306, 0.9262, 0.8184], ["N", "2i", 0.1283, 0.7673, 0.0537], ["N", "2i", 0.3292, 0.5814, 0.12], ["H", "2i", -0.0159, 0.6263, 0.0408], ["H", "2i", 0.0897, 0.3663, 0.3213], ["H", "2i", 0.0926, 0.2423, 0.4532], ["H", "2i", 0.0885, 0.2484, 0.1352], ["H", "2i", 0.1535, 0.914, 0.5058], ["H", "2i", 0.1597, 0.0755, 0.6963], ["H", "2i", 0.1518, 0.6929, 0.35], ["H", "2i", 0.2058, 0.4259, 0.682], ["H", "2i", 0.2498, 0.3889, 0.1131], ["H", "2i", 0.3329, 0.814, 0.0929], ["H", "2i", 0.3913, 0.7288, 0.6836], ["H", "2i", 0.444, 0.6053, 0.8694], ["H", "2i", 0.4936, 0.2346, 0.5482], ["H", "2i", 0.4539, 0.4159, 0.8416], ["F", "2i", 0.3475, 0.9185, 0.2678], ["F", "2i", 0.3829, 0.1398, 0.2031], ["F", "2i", 0.4954, 0.999, 0.662]], "relaxed_in": "r²SCAN+rVV10", "starting_structure": "a measured one from the Crystallography Open Database"}, "values": {"host_band_gap_eV": 5.27, "stable_charges": [1, 0, -1], "transition_levels": [{"charges": "+1/0", "above_valence_band_eV": 1.85, "below_conduction_band_eV": 3.42}, {"charges": "0/-1", "above_valence_band_eV": 2.2, "below_conduction_band_eV": 3.07}]}, "ground_state": {"method": "r²SCAN+rVV10", "program": "our DFT code", "energy_above_hull_meV_per_atom": 280, "magnetic_order": "none"}, "notes_on_the_results": {"notes": ["Charges from +1 to −1 were calculated, in a supercell of 79 atoms whose images lie 8.5 Å apart. There, at one mean-value k-point, away from Γ, VASP relaxed eleven defect structures with PBEsol, and then, with r²SCAN+rVV10, the best at each charge that the defect held. A relaxation stops, often at its first step in the second functional, once it is predicted to gain under 4 meV more in the first or 8 meV in the second, and that gain is counted. One that runs out of steps may have up to 50 meV left. The size correction (after Kumagai and Oba) uses a static permittivity of 3.3 to 3.6 by axis. Of three sites it is on the one that is lowest at a charge of −1, by 0.08 and 0.10 eV in PBEsol. Its other charges were started only there, and on another site its levels may differ.", "VASP then ran HSE06 on three of the defect's structures and on the perfect cell, with the atoms held. Those are the states that were stable in r²SCAN or might become so, and the hybrid hasn't tested any other charge. The valence-band top is the perfect cell's highest level, moved by r²SCAN's step from its k-point to the true top, and the gap of 5.3 eV is HSE06's by our DFT code.", "As the Fermi level rises through the gap, the defect's charge goes from +1 to 0, then −1. (+1/0) lies 1.85 eV above the valence-band top and 3.42 eV below the conduction-band bottom. (0/−1) lies 2.20 eV above the valence-band top and 3.07 eV below the conduction-band bottom.", "Counting from the valence-band top, the study from r²SCAN+rVV10's energies, in the same gap, has (+1/0) at 1.80 eV; (0/−1) at 2.21 eV.", "At a charge of −1, it has 1 C at 1.72 Å, where F had 1 C at 1.35 Å, and lies 0.4 Å off the site. At a charge of 0, with one unpaired electron and 75% of the atoms' spin on one S, it has 1 C at 1.76 Å, where F had 1 C at 1.35 Å, and lies 0.8 Å off the site, and one F atom has moved 1.5 Å off its site. At a charge of +1, it has 1 C at 1.59 Å, where F had 1 C at 1.35 Å, and lies 0.7 Å off the site, and one F atom has moved 0.9 Å off its site.", "At a charge of +1, HSE06 leaves a force of 0.8 eV/Å, net of any in the perfect cell, on an atom, so that state might gain up to some tenths of an eV by relaxing.", "HSE06 often makes so wide a gap too narrow, by a few tenths of an eV or, in the widest, by over 2 eV, so levels may lie further from one edge or both than is given, and one just inside the true gap may be missed."], "on_the_method": {"known_error": "Only two deep acceptors' levels were checked, which were 0.06 and 0.13 eV deeper than measured."}}, "run_times": {"this_property": ["Our DFT code, r²SCAN single point, 2 runs (79 atoms): 7 s (18 k-points) and 25 s (60 k-points) on 16 vCPUs (AMD EPYC).", "Our DFT code, r²SCAN single point with band energies, 4 runs (79 atoms): from 15 s (18 k-points, bands at 15 k-points) to 44 s (36 k-points, bands at 4 k-points) on 16 vCPUs, summing to 2.2 min.", "Our DFT code, HSE06 single point with band energies (79 atoms, 12 k-points, bands at 2 k-points): 5.1 min on 32 vCPUs (Intel Xeon).", "Our DFT code, r²SCAN DFPT Γ-point phonons, permittivity and Born charges with their ground state (79 atoms, 18 k-points, further k-points of its own for the field's response): 3.1 min on 16 vCPUs (AMD EPYC).", "pydefect, finite-size charge corrections, 12 runs: 2 to 3 s each on 4 vCPUs, summing to 29 s.", "Its runs, timed or not, include those on the perfect crystal, and the semilocal search for the defect's structures."]}}